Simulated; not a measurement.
{"formula": "ScAg2Zn", "space_group": "I-4m2", "property": "Bader charges", "method": {"name": "r²SCAN, with Bader's analysis of the density", "program": "our DFT code", "known_error": "In our tests on over 100 crystals, our DFT code's and VASP's mean charges of an element differed by 0.01 e in the median, and by about 0.3 e at most, in perchlorates, where our DFT code's match a calculation with all the electrons."}, "notes": ["Sites are numbered by element in the order of the structure's list, and are given only where an element's atoms differ by 0.05 e or more.", "A Bader charge is not an oxidation state: in a salt it's usually smaller, and in an alloy it also counts how the atoms share the space.", "Our own script averages the atoms' charges, and gives any maximum of the density on a bond between two like atoms of a non-metal or metalloid to those atoms.", "Electrons between the atoms, as in an electride, count as an atom's unless the density has a maximum there."], "structure": {"cell": {"a": 4.309, "c": 7.528}, "sites": [["Sc", "2a", 0, 0, 0], ["Ag", "2b", 0, 0, 0.5], ["Ag", "2c", 0, 0.5, 0.25], ["Zn", "2d", 0, 0.5, 0.75]], "relaxed_in": "r²SCAN", "starting_structure": "a calculated one from the Alexandria database"}, "values": {"mean_charges_e": {"Sc": 1.55, "Ag": -0.62, "Zn": -0.3}, "charges_of_unlike_sites_e": {"Ag1": -0.57, "Ag2": -0.68}, "mean_basin_volumes_Å3": {"Sc": 11.4, "Ag": 20.5, "Zn": 17.4}}, "ground_state": {"method": "r²SCAN", "program": "our DFT code", "energy_above_hull_meV_per_atom": 81, "magnetic_order": "none"}, "notes_on_the_results": {"notes": ["The remaining notes are on the crystal's structure and ground state.", "Another structure of this formula, one built by analogy with a form of ScMgAg₂, in space group Fm-3m, lies 17 meV per atom below the crystal."]}, "run_times": {"this_property": ["Our DFT code, r²SCAN single point with Bader charges (4 atoms, 3,456 k-points): 28 s on 4 vCPUs (Intel Xeon)."]}}